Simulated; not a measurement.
{"formula": "WNi4Ru", "space_group": "F-43m", "property": "Bader charges", "method": {"name": "r²SCAN, with Bader's analysis of the density", "program": "our DFT code", "known_error": "In our tests on over 100 crystals, our DFT code's and VASP's mean charges of an element differed by 0.01 e in the median, and by about 0.3 e at most, in perchlorates, where our DFT code's match a calculation with all the electrons."}, "notes": ["A Bader charge is not an oxidation state: in a salt it's usually smaller, and in an alloy it also counts how the atoms share the space.", "Our own script averages the atoms' charges, and gives any maximum of the density on a bond between two like atoms of a non-metal or metalloid to those atoms.", "Electrons between the atoms, as in an electride, count as an atom's unless the density has a maximum there.", "The values leave out spin–orbit coupling.", "The remaining notes are on the crystal's structure and ground state.", "The magnetic orders were compared without spin–orbit coupling, which is strong on Ru, and can change which is lowest.", "r²SCAN can give a metal moments that are too large, or that the real one lacks, and can choose the wrong order."], "structure": {"cell": {"a": 6.535}, "sites": [["W", "4a", 0, 0, 0], ["Ni", "16e", 0.6246, 0.6246, 0.6246], ["Ru", "4c", 0.25, 0.25, 0.25]], "relaxed_in": "r²SCAN", "starting_structure": "a calculated one from the Alexandria database"}, "values": {"mean_charges_e": {"W": 0.91, "Ni": -0.17, "Ru": -0.22}, "mean_basin_volumes_Å3": {"W": 14.1, "Ni": 10.2, "Ru": 15.0}}, "ground_state": {"method": "r²SCAN", "program": "our DFT code", "energy_above_hull_meV_per_atom": 44, "magnetic_order": "ferromagnetic"}, "run_times": {"this_property": ["Our DFT code, r²SCAN single point with Bader charges (6 atoms, 12×12×12 k-mesh, spin-polarised): 2.0 min on 4 vCPUs (Intel Xeon)."]}}